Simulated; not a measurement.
{"formula": "K3NpO4(OH)2·2H2O", "space_group": "P2_1/c", "property": "surface energy and band edges", "of": {"face": "(0 1 0)", "termination": "H, with KO at 0.17 Å beneath it as cut"}, "method": {"name": "r²SCAN on a slab, with HSE06 for the band edges that are marked so", "program": "dft", "known_error": "In our tests on ten faces, ionisation energies were on average 0.4 eV off in HSE06 and 0.8 in r²SCAN, and up to 1.1 and 1.7 too low (MgO), and seven faces' affinities 0.3 and 0.4 eV off on average, and up to 0.9 and 1.2; the surface energy is untested."}, "notes": ["The slab is bare and stoichiometric. A learned potential (PET-OMat) chose its cut and starting positions, from which r²SCAN relaxed it, with its middle held. A reconstruction may have been missed.", "The remaining notes are on the crystal's structure and ground state.", "Where empty 5f levels set the gap, that in r²SCAN can be far narrower than a hybrid functional's, and we haven't tested it against measurement.", "With spin–orbit coupling a gap in r²SCAN is usually too narrow, so it needn't be nearer the real one than the gap without."], "values": {"surface_energy_J_per_m2": 0.26, "ionisation_energy_eV": 5.11, "electron_affinity_eV": 3.3, "ionisation_energy_hse06_eV": 6.02, "electron_affinity_hse06_eV": 2.3, "gap_at_face_eV": 1.81, "tensile_surface_stress_averaged_over_directions_N_per_m": 0.3, "outer_atoms_move_out_from_slab_middle_A": {"H": 0.08}}, "structure": {"cell": {"a": 7.8, "b": 8.35, "c": 7.712, "beta": 119.4}, "sites": [["K", "2a", 0, 0, 0], ["K", "4e", 0.4133, 0.1943, 0.4595], ["Np", "2c", 0, 0, 0.5], ["O", "4e", 0.1347, 0.1954, 0.5793], ["O", "4e", 0.1714, 0.5657, 0.903], ["O", "4e", 0.224, 0.6048, 0.3206], ["O", "4e", 0.4467, 0.5025, 0.6879], ["H", "4e", 0.1916, 0.7155, 0.3328], ["H", "4e", 0.3634, 0.5406, 0.5479], ["H", "4e", 0.4306, 0.5378, 0.3032]], "relaxed_in": "r²SCAN", "starting_structure": "a calculated one from the Materials Project", "slab": {"atoms": 108, "thickness_A": 25.1, "surface_cell": {"a": 7.71, "b": 7.83, "gamma": 60.3}}}, "ground_state": {"method": "r²SCAN", "program": "dft", "energy_above_hull_meV_per_atom": 0, "magnetic_order": "none"}, "notes_on_the_results": {"notes": ["The band edges in HSE06 rest on its gap for the crystal, of 3.71 eV. Spin–orbit coupling, which is left out, may narrow this gap, as it does those of UO₃'s forms by 0.4 to 1.0 eV (Wei et al., 2025). Without it, HSE06's gaps for four of those are 0.3 to 1.3 eV wider than the measured ones.", "The cut breaks 15.3 K–O (2.70 to 3.06 Å) bonds per nm², besides 3.8 K–O (3.18 Å) contacts and 3.8 H···O (1.93 Å) hydrogen bonds, for the two new faces together.", "The values leave out spin–orbit coupling, which takes the crystal's gap from 1.81 to 1.49 eV, and can move both band edges."]}, "run_times": {"this_property": ["The learned potential PET-OMat, first guess at the structure, which DFT may not use (36 atoms): 14 s on 4 vCPUs (AMD EPYC).", "The learned potential PET-OMat, screening and relaxations of candidate slabs, 4 runs: from 2.8 min (at most 128 atoms, 1 face) to 13 min (at most 128 atoms, 12 faces) on 16 vCPUs, summing to 27 min.", "r²SCAN relaxation in a fixed cell, 7 runs (cell with vacuum): from 2.6 min (72 atoms, 6 k-points, 12 steps) to 30 min (72 atoms, 6 k-points, 31 steps) on 16 vCPUs, summing to 73 min.", "r²SCAN single point, 12 runs: from 6 s (36 atoms, 36 k-points) to 3.9 min (108 atoms, 9 k-points, cell with vacuum) on 16 vCPUs, summing to 15 min.", "r²SCAN single point (36 atoms, 3×3×3 k-mesh): 30 s on 4 vCPUs (Intel Xeon).", "r²SCAN single point with band energies, 3 runs (108 atoms, 9 k-points, cell with vacuum): from 3.1 min (bands at 16 k-points) to 8.8 min (bands at 20 k-points) on 16 vCPUs, summing to 15 min.", "r²SCAN single point with band energies, 2 runs (36 atoms, bands at 1 k-point): 40 s (20 k-points) and 42 s (3×3×3 k-mesh) on 4 vCPUs (Intel Xeon).", "HSE06 single point with band energies (36 atoms, 3×3×3 k-mesh, bands at 2 k-points): 4.3 min on 16 vCPUs (Intel Xeon).", "HSE06 single point, 3 runs (72 atoms, 4 k-points, cell with vacuum): 20 to 32 min each on 16 vCPUs, summing to 81 min.", "Together these used 58 vCPU-hours.", "These runs were for 4 cuts of its faces together."]}}